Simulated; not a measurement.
{"formula": "La2RuGa", "space_group": "P2_1/m", "property": "Bader charges", "method": {"name": "r²SCAN, with Bader's analysis of the density", "program": "our DFT code", "known_error": "In our tests on over 100 crystals, our DFT code's and VASP's mean charges of an element differed by 0.01 e in the median, and by about 0.3 e at most, in perchlorates, where our DFT code's match a calculation with all the electrons."}, "notes": ["A Bader charge is not an oxidation state: in a salt it's usually smaller, and in an alloy it also counts how the atoms share the space.", "Our own script averages the atoms' charges, and gives any maximum of the density on a bond between two like atoms of a non-metal or metalloid to those atoms.", "Electrons between the atoms, as in an electride, count as an atom's unless the density has a maximum there."], "structure": {"cell": {"a": 6.315, "b": 3.905, "c": 8.903, "beta": 110.62}, "sites": [["La", "2e", 0.2144, 0.25, 0.4074], ["La", "2e", 0.2273, 0.25, 0.9531], ["Ru", "2e", 0.6758, 0.25, 0.7858], ["Ga", "2e", 0.6244, 0.25, 0.2843]], "relaxed_in": "r²SCAN", "starting_structure": "a calculated one from the Alexandria database"}, "values": {"mean_charges_e": {"La": 1.14, "Ru": -1.47, "Ga": -0.8}, "mean_basin_volumes_Å3": {"La": 25.2, "Ru": 26.8, "Ga": 25.5}}, "ground_state": {"method": "r²SCAN", "program": "our DFT code", "energy_above_hull_meV_per_atom": 78, "magnetic_order": "none"}, "run_times": {"this_property": ["Our DFT code, r²SCAN single point with Bader charges (8 atoms, 432 k-points): 17 s on 16 vCPUs (Intel Xeon)."]}}